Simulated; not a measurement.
{"formula": "LaPd4Ag", "space_group": "F-43m", "property": "electric field gradients and quadrupole couplings", "method": {"name": "r²SCAN", "program": "our DFT code", "known_error": "In our tests on 74 crystals, 83 quadrupole couplings of various elements lay typically 10% from the measured ones, and within 25% four times in five, though small ones can be far off."}, "notes": ["The gradients are for atoms at rest. Vzz is the tensor's principal value of largest size. A coupling is the size of eQVzz/h, for the isotope's tabulated quadrupole moment Q (Stone, IAEA, INDC(NDS)-0833, 2021).", "The gradient at Pd is what is left of large parts that cancel. In our repeats of gradients over 0.3 × 10²¹ V/m² that passed our other checks, our DFT code's and VASP's sizes differed by over a quarter at 3 of 36 sites of Pd and 12 of 55 of Pt."], "structure": {"cell": {"a": 7.615}, "sites": [["La", "4a", 0, 0, 0], ["Pd", "16e", 0.6244, 0.6244, 0.6244], ["Ag", "4c", 0.25, 0.25, 0.25]], "relaxed_in": "r²SCAN", "starting_structure": "a calculated one from the Alexandria database"}, "values": {"sites": {"La": {"Vzz_1e21_V_per_m2": 0.0}, "Pd": {"Vzz_1e21_V_per_m2": -6.84, "asymmetry": 0.0, "Vzz_axis": "along ⟨111⟩", "isotope": "105Pd", "quadrupole_coupling_size_MHz": 109, "highest_NQR_line_MHz": 32.7}, "Ag": {"Vzz_1e21_V_per_m2": 0.0}}}, "ground_state": {"method": "r²SCAN", "program": "our DFT code", "energy_above_hull_meV_per_atom": 17, "magnetic_order": "none"}, "notes_on_the_results": {"notes": ["Among the atoms of Pd, Vzz lies along 4 different directions.", "By Löwdin's projections, Pd's d orbitals hold 9.32 electrons, and dxy + dx²−y² − (dxz + dyz)/2 − dz² is +0.10, with z along the axis of Vzz. These counts move charge from anions to cations, so they compare only between sites with like neighbours, and to about 0.03 electron. A positive imbalance makes Vzz more positive, but uneven p orbitals, which aren't counted, often outweigh it."]}, "run_times": {"this_property": ["Our DFT code, r²SCAN single point with electric field gradients, 2 runs (6 atoms): 19 s (12×12×12 k-mesh) and 28 s (15×15×15 k-mesh) on 4 vCPUs (AMD EPYC).", "Our DFT code, r²SCAN single point (6 atoms, 9×9×9 k-mesh): 15 s on 4 vCPUs (AMD EPYC).", "Together these used 4.1 vCPU-minutes."]}}